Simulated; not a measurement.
{"formula": "ScCo", "space_group": "Pm-3m", "property": "Raman spectrum", "method": {"name": "harmonic modes at Γ, from force constants by displacements in r²SCAN", "program": "The DFT code, with our own scripts for the modes and their symmetries", "known_error": "In our tests on 8 metals, half of 23 measured Raman lines were met within 2.1%, but three were 13 to 15% off."}, "notes": ["The magnetic order has less symmetry than the atoms, and the modes are averaged over its domains, so any splitting that it causes is left out.", "Scattering by magnons is left out.", "The k-points can move a metal's low modes far: in our tests a denser mesh raised one by half in one metal, and made a large imaginary one real in another.", "The remaining notes are on the crystal's structure and ground state.", "r²SCAN can give a metal moments that are too large, or that the real one lacks, and can choose the wrong order."], "caution": "The crystal's structure or ground state is in some doubt; see the notes after the results.", "structure": {"cell": {"a": 3.138}, "sites": [["Sc", "1a", 0, 0, 0], ["Co", "1b", 0.5, 0.5, 0.5]], "relaxed_in": "r²SCAN", "starting_structure": "a measured one from the Crystallography Open Database"}, "values": {"lines_allowed_by_symmetry": 0, "strongest_line_cm-1": null, "strongest_line_percent_of_area": null, "strongest_line_efficiency_1e-9_per_cm_per_sr": 0, "total_efficiency_1e-9_per_cm_per_sr": 0, "lines": [], "optical_modes_by_where_symmetry_allows_them": {"infrared": "T1u"}}, "ground_state": {"method": "r²SCAN", "program": "dft", "energy_above_hull_meV_per_atom": 0, "magnetic_order": "antiferromagnetic"}, "notes_on_the_results": {"notes": ["There is no first-order Raman line. Weaker scattering by pairs of phonons isn't calculated.", "A separate calculation of its harmonic spectrum, by frozen waves, found no imaginary mode at its own wavevectors.", "The remaining notes are on the crystal's structure and ground state.", "In its magnetic order, a distortion strains the crystal by up to 1.5%, which is averaged out in the structure that is given."]}, "run_times": {"this_property": ["r²SCAN finite-difference Γ-point phonons with their ground state (4 atoms, 3,150 k-points, spin-polarised): 3.5 min on 16 vCPUs (AMD EPYC)."]}}